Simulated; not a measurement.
{"formula": "GaTaO4", "space_group": "Cmmm", "property": "Seebeck coefficient against doping and temperature", "of": {"carriers": "holes"}, "method": {"name": "Boltzmann equation at a constant relaxation time, on HSE06's bands with spin–orbit coupling, as our own script fitted them to its levels and r²SCAN's", "program": "The DFT code and BoltzTraP2 26.3.1", "known_error": "In our only tests with gaps over 1 eV in r²SCAN, on three oxides and TiCoSb, whose gaps reach 2.2 eV, it fell short of all 14 measured coefficients, typically by a third."}, "notes": ["BoltzTraP2 interpolated the bands from 207 k-points that symmetry leaves distinct, and misses further points near the edges by about 1 meV.", "Each mass is that of one parabolic band with as many holes and the same conductivity or Seebeck coefficient.", "The values without an axis are for grains of all orientations side by side.", "While one sign of carrier conducts, the coefficient depends on how the relaxation time changes with energy, and not on its length. The second set of values has scattering in proportion to the density of states, which in doped crystals missed measurements by more, nearly always falling short, and sometimes had the wrong sign.", "Doping only moves the Fermi level in the static crystal's bands, which is crude at 10²¹ per cm³. Phonon drag and polarons are left out, and whether the crystal can be so doped or so heated isn't calculated.", "The remaining notes are on the crystal's structure and ground state.", "The gap in r²SCAN is typically 20 to 30% too narrow, by our tests."], "caution": "Some of these results are doubtful; see the notes after them.", "structure": {"cell": {"a": 6.472, "b": 6.667, "c": 3.025}, "sites": [["Ga", "2a", 0, 0, 0], ["Ta", "2c", 0.5, 0, 0.5], ["O", "4h", 0.1956, 0, 0.5], ["O", "4i", 0, 0.3061, 0]], "relaxed_in": "r²SCAN", "starting_structure": "a calculated one from the Alexandria database"}, "values": {"net_doping_per_cm3": [1e+18, 1e+19, 1e+20, 1e+21], "seebeck_coefficient_microvolt_per_K": {"300 K": [563, 366, 179, 54], "600 K": [658, 460, 266, 110], "900 K": [724, 526, 332, 165]}, "seebeck_coefficient_with_scattering_by_density_of_states_microvolt_per_K": {"300 K": [509, 313, 135, 25], "600 K": [600, 402, 210, 56], "900 K": [653, 455, 260, 88]}, "seebeck_coefficient_by_axis_microvolt_per_K": {"a": {"300 K": [565, 368, 182, 57], "600 K": [662, 465, 271, 116], "900 K": [736, 539, 344, 182]}, "b": {"300 K": [560, 363, 177, 50], "600 K": [651, 453, 259, 97], "900 K": [708, 510, 314, 140]}, "c": {"300 K": [563, 366, 180, 56], "600 K": [659, 461, 268, 114], "900 K": [726, 528, 333, 166]}}, "conductivity_over_relaxation_time_1e18_per_ohm_m_s": {"300 K": [0.016, 0.16, 1.6, 14], "600 K": [0.015, 0.15, 1.5, 13], "900 K": [0.014, 0.14, 1.4, 13]}, "conductivity_over_relaxation_time_by_axis_1e18_per_ohm_m_s": {"a": {"300 K": [0.017, 0.17, 1.6, 15], "600 K": [0.016, 0.16, 1.6, 15], "900 K": [0.016, 0.16, 1.6, 15]}, "b": {"300 K": [0.016, 0.16, 1.6, 13], "600 K": [0.015, 0.15, 1.4, 12], "900 K": [0.013, 0.13, 1.3, 11]}, "c": {"300 K": [0.015, 0.15, 1.5, 13], "600 K": [0.014, 0.14, 1.4, 13], "900 K": [0.014, 0.14, 1.3, 13]}}, "fermi_level_below_the_valence_band_top_eV": {"300 K": [-0.1, -0.04, 0.03, 0.19], "600 K": [-0.27, -0.15, -0.02, 0.18], "900 K": [-0.45, -0.27, -0.09, 0.15]}, "conductivity_mass_in_electron_masses": {"300 K": [1.8, 1.8, 1.8, 2.0], "600 K": [1.9, 1.9, 1.9, 2.1], "900 K": [2.0, 2.0, 2.0, 2.2]}, "seebeck_mass_in_electron_masses": {"300 K": [1.7, 1.7, 1.7, 1.8], "600 K": [1.8, 1.8, 1.8, 2.0], "900 K": [2.0, 2.0, 2.0, 2.3]}, "highest_power_factor_over_relaxation_time_1e10_W_per_m_K2_s": {"300 K": 5.3, "600 K": 16, "900 K": 36}, "doping_at_that_power_factor_per_cm3": {"300 K": 2e+20, "600 K": 1e+21, "900 K": 1e+21}, "seebeck_coefficient_at_that_power_factor_microvolt_per_K": {"300 K": 129, "600 K": 110, "900 K": 165}, "gap_of_these_bands_eV": 3.64}, "ground_state": {"method": "r²SCAN", "program": "dft", "energy_above_hull_meV_per_atom": 30, "magnetic_order": "none"}, "notes_on_the_results": {"notes": ["The bands are r²SCAN's, corrected by a fit to HSE06's own levels at 72 k-points. Near the edges the fit misses a point that is left out of it by about 2 meV, on average.", "The bands have a gap of 3.64 eV, against a gap of 2.54 eV in r²SCAN with spin–orbit coupling.", "Within 0.3 eV of their top, the valence bands have maxima at Γ (one valley).", "The highest power factor is sought among the dopings of 10¹⁷ to 10²¹ per cm³ that give the coefficient the carriers' own sign, and leave the Fermi level within 0.5 eV of the gap. At 600 and 900 K it is still rising at one of those limits.", "The remaining notes are on the crystal's structure and ground state.", "The crystal lies 30 meV per atom above another structure of this formula, one built by analogy with a form of InTaO₄, in space group P2/c."]}, "run_times": {"this_property": ["r²SCAN+SOC single point with band energies, 2 runs (6 atoms, 128 k-points): 8 s (bands at 105 k-points) and 8 s (bands at 77 k-points) on 16 vCPUs (AMD EPYC).", "r²SCAN+SOC single point with band energies, 3 runs (6 atoms, 128 k-points): from 9 s (bands at 24 k-points) to 13 s (bands at 35 k-points) on 4 vCPUs (AMD EPYC), summing to 33 s.", "Gaussian-process model of a hybrid's correction to the bands, 3 runs: 1 to 2 s each on 4 vCPUs (AMD EPYC), summing to 4 s.", "HSE06+SOC single point with band energies, 2 runs (6 atoms, 90 k-points, light settings): 21 s (bands at 28 k-points) and 23 s (bands at 20 k-points) on 16 vCPUs (AMD EPYC).", "BoltzTraP2, band interpolation and Boltzmann transport (6 atoms, 5 bands, 207 irreducible k-points): 8 s on 4 vCPUs (AMD EPYC).", "BoltzTraP2, band interpolation and search for valleys (6 atoms, 5 bands, 207 irreducible k-points): 4 s on 4 vCPUs (AMD EPYC).", "Together these used 19 vCPU-minutes."]}}